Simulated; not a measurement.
{"series": "Ions by the loss of Br from CBr₄₋ₙIₙ, in the gas", "what_changes": "the number of Br ligands that I replaces, n", "about": "These values are gathered from the members' own records, and the series may have further members that aren't given here. A pair of members is compared in the methods that have both. The methods disagree on it if two put it in opposite orders, each by more than any stated margin, and it's otherwise too close to tell if one is within that margin. Signs are counted likewise. A percentage is null where the mean size is within the margin. Agreement between methods doesn't show that they're right.", "quantities": [{"quantity": "the threshold at 0 K of dissociative attachment, with the electron on what is lost, in eV", "methods_and_checks": ["A threshold is the least energy that an electron has to bring for the parts at rest, with no barrier or resonance calculated, and a negative one means that the step gives out energy. Single points in PySCF, in a triple-zeta basis with diffuse functions (quadruple zeta for CCSD(T)), on ωB97X-D3(BJ) structures, with a shared spin–orbit shift and, unless the value is vertical, zero-point energy. A member may never have been made. Each ion has the lowest form that any start reached. Other isomers weren't searched for, and may lie lower. Thresholds of attachment aren't checked against measurements."], "members": [{"member": "e⁻ + CBr3I → CBr2I + Br⁻", "ωB97M-V": -1.03, "PBE0-D3(BJ)": -1.12, "r²SCAN-D4": -1.26, "B2GP-PLYP-D3(BJ)": -1.0, "CCSD(T)": -1.04}, {"member": "e⁻ + CBr2I2 → CBrI2 + Br⁻", "ωB97M-V": -1.06, "PBE0-D3(BJ)": -1.15, "r²SCAN-D4": -1.3, "B2GP-PLYP-D3(BJ)": -1.02, "CCSD(T)": -1.08}, {"member": "e⁻ + CBrI3 → CI3 + Br⁻", "ωB97M-V": -1.09, "PBE0-D3(BJ)": -1.17, "r²SCAN-D4": -1.35, "B2GP-PLYP-D3(BJ)": -1.03, "CCSD(T)": -1.12}], "agreement": {"margin": 0.05, "all methods": {"on_each_member's_sign": {"agree": 3, "disagree": 0}, "on_each_pair's_order": {"agree": 0, "disagree": 0, "too_close_to_tell": 3}}, "PBE0-D3(BJ) against ωB97M-V": {"on_each_member's_sign": {"agree": 3, "disagree": 0}, "on_each_pair's_order": {"agree": 0, "disagree": 0, "too_close_to_tell": 3}, "mean_difference": -0.0867, "mean_absolute_difference_as_percent_of_the_mean_size": 8.2, "mean_absolute_difference_in_changes_between_members_as_percent_of_their_mean_size": null}, "r²SCAN-D4 against ωB97M-V": {"on_each_member's_sign": {"agree": 3, "disagree": 0}, "on_each_pair's_order": {"agree": 1, "disagree": 0, "too_close_to_tell": 2}, "mean_difference": -0.243, "mean_absolute_difference_as_percent_of_the_mean_size": 23.0, "mean_absolute_difference_in_changes_between_members_as_percent_of_their_mean_size": null}, "B2GP-PLYP-D3(BJ) against ωB97M-V": {"on_each_member's_sign": {"agree": 3, "disagree": 0}, "on_each_pair's_order": {"agree": 0, "disagree": 0, "too_close_to_tell": 3}, "mean_difference": 0.0433, "mean_absolute_difference_as_percent_of_the_mean_size": 4.1, "mean_absolute_difference_in_changes_between_members_as_percent_of_their_mean_size": null}, "CCSD(T) against ωB97M-V": {"on_each_member's_sign": {"agree": 3, "disagree": 0}, "on_each_pair's_order": {"agree": 1, "disagree": 0, "too_close_to_tell": 2}, "mean_difference": -0.02, "mean_absolute_difference_as_percent_of_the_mean_size": 1.9, "mean_absolute_difference_in_changes_between_members_as_percent_of_their_mean_size": null}}}, {"quantity": "the threshold at 0 K of dissociative ionisation, in eV", "methods_and_checks": ["A threshold is the least energy that an electron has to bring for the parts at rest, with no barrier or resonance calculated, and a negative one means that the step gives out energy. Single points in PySCF, in a triple-zeta basis with diffuse functions (quadruple zeta for CCSD(T)), on ωB97X-D3(BJ) structures, with a shared spin–orbit shift and, unless the value is vertical, zero-point energy. A member may never have been made. Each ion has the lowest form that any start reached. Other isomers weren't searched for, and may lie lower. The check that follows covers only the members that are marked as within it. On 16 measured thresholds of dissociative ionisation (of halomethanes, three hydrides and three carbonyls), ωB97M-V is off by a mean of 0.25 eV (2.1%), which passes the limit of 3% that was set beforehand, as do its trends."], "members": [{"member": "e⁻ + CBr3I → CBr2I⁺ + Br + 2 e⁻", "note": "It's within the check.", "ωB97M-V": 9.88, "PBE0-D3(BJ)": 9.84, "r²SCAN-D4": 9.71, "B2GP-PLYP-D3(BJ)": 9.82, "CCSD(T)": 9.91}, {"member": "e⁻ + CBr2I2 → CBrI2⁺ + Br + 2 e⁻", "note": "It's within the check.", "ωB97M-V": 9.77, "PBE0-D3(BJ)": 9.7, "r²SCAN-D4": 9.56, "B2GP-PLYP-D3(BJ)": 9.68, "CCSD(T)": 9.75}, {"member": "e⁻ + CBrI3 → CI3⁺ + Br + 2 e⁻", "note": "It's within the check.", "ωB97M-V": 9.67, "PBE0-D3(BJ)": 9.57, "r²SCAN-D4": 9.41, "B2GP-PLYP-D3(BJ)": 9.55, "CCSD(T)": 9.6}], "agreement": {"margin": 0.05, "all methods": {"on_each_member's_sign": {"agree": 3, "disagree": 0}, "on_each_pair's_order": {"agree": 3, "disagree": 0}}, "PBE0-D3(BJ) against ωB97M-V": {"on_each_member's_sign": {"agree": 3, "disagree": 0}, "on_each_pair's_order": {"agree": 3, "disagree": 0}, "mean_difference": -0.07, "mean_absolute_difference_as_percent_of_the_mean_size": 0.7, "mean_absolute_difference_in_changes_between_members_as_percent_of_their_mean_size": 28.6}, "r²SCAN-D4 against ωB97M-V": {"on_each_member's_sign": {"agree": 3, "disagree": 0}, "on_each_pair's_order": {"agree": 3, "disagree": 0}, "mean_difference": -0.213, "mean_absolute_difference_as_percent_of_the_mean_size": 2.2, "mean_absolute_difference_in_changes_between_members_as_percent_of_their_mean_size": 42.9}, "B2GP-PLYP-D3(BJ) against ωB97M-V": {"on_each_member's_sign": {"agree": 3, "disagree": 0}, "on_each_pair's_order": {"agree": 3, "disagree": 0}, "mean_difference": -0.09, "mean_absolute_difference_as_percent_of_the_mean_size": 0.9, "mean_absolute_difference_in_changes_between_members_as_percent_of_their_mean_size": 28.6}, "CCSD(T) against ωB97M-V": {"on_each_member's_sign": {"agree": 3, "disagree": 0}, "on_each_pair's_order": {"agree": 3, "disagree": 0}, "mean_difference": -0.02, "mean_absolute_difference_as_percent_of_the_mean_size": 0.4, "mean_absolute_difference_in_changes_between_members_as_percent_of_their_mean_size": 47.6}}}, {"quantity": "the threshold at 0 K of dissociative attachment, with the electron on what remains, in eV", "methods_and_checks": ["A threshold is the least energy that an electron has to bring for the parts at rest, with no barrier or resonance calculated, and a negative one means that the step gives out energy. Single points in PySCF, in a triple-zeta basis with diffuse functions (quadruple zeta for CCSD(T)), on ωB97X-D3(BJ) structures, with a shared spin–orbit shift and, unless the value is vertical, zero-point energy. A member may never have been made. Each ion has the lowest form that any start reached. Other isomers weren't searched for, and may lie lower. Thresholds of attachment aren't checked against measurements."], "members": [{"member": "e⁻ + CBr3I → CBr2I⁻ + Br", "ωB97M-V": -0.12, "PBE0-D3(BJ)": -0.08, "r²SCAN-D4": -0.26, "B2GP-PLYP-D3(BJ)": -0.07, "CCSD(T)": -0.19}, {"member": "e⁻ + CBr2I2 → CBrI2⁻ + Br", "ωB97M-V": -0.18, "PBE0-D3(BJ)": -0.16, "r²SCAN-D4": -0.35, "B2GP-PLYP-D3(BJ)": -0.12, "CCSD(T)": -0.26}, {"member": "e⁻ + CBrI3 → CI3⁻ + Br", "ωB97M-V": -0.23, "PBE0-D3(BJ)": -0.23, "r²SCAN-D4": -0.43, "B2GP-PLYP-D3(BJ)": -0.18, "CCSD(T)": -0.32}], "agreement": {"margin": 0.05, "all methods": {"on_each_member's_sign": {"agree": 3, "disagree": 0}, "on_each_pair's_order": {"agree": 1, "disagree": 0, "too_close_to_tell": 2}}, "PBE0-D3(BJ) against ωB97M-V": {"on_each_member's_sign": {"agree": 3, "disagree": 0}, "on_each_pair's_order": {"agree": 2, "disagree": 0, "too_close_to_tell": 1}, "mean_difference": 0.02, "mean_absolute_difference_as_percent_of_the_mean_size": 11.3, "mean_absolute_difference_in_changes_between_members_as_percent_of_their_mean_size": 36.4}, "r²SCAN-D4 against ωB97M-V": {"on_each_member's_sign": {"agree": 3, "disagree": 0}, "on_each_pair's_order": {"agree": 2, "disagree": 0, "too_close_to_tell": 1}, "mean_difference": -0.17, "mean_absolute_difference_as_percent_of_the_mean_size": 96.2, "mean_absolute_difference_in_changes_between_members_as_percent_of_their_mean_size": 54.5}, "B2GP-PLYP-D3(BJ) against ωB97M-V": {"on_each_member's_sign": {"agree": 3, "disagree": 0}, "on_each_pair's_order": {"agree": 1, "disagree": 0, "too_close_to_tell": 2}, "mean_difference": 0.0533, "mean_absolute_difference_as_percent_of_the_mean_size": 30.2, "mean_absolute_difference_in_changes_between_members_as_percent_of_their_mean_size": 9.1}, "CCSD(T) against ωB97M-V": {"on_each_member's_sign": {"agree": 3, "disagree": 0}, "on_each_pair's_order": {"agree": 2, "disagree": 0, "too_close_to_tell": 1}, "mean_difference": -0.08, "mean_absolute_difference_as_percent_of_the_mean_size": 45.3, "mean_absolute_difference_in_changes_between_members_as_percent_of_their_mean_size": 18.2}}}]}